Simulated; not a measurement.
{"formula": "Sr2Al2O5", "space_group": "Ima2", "property": "point defect", "of": {"defect": "Cl on O's site", "site": ["O", "8c", 0.1414, 0.0489, 0.4858]}, "method": {"name": "DD-RSH-CAM supercell at one k-point, with the atoms held where r²SCAN left them after a search in PBEsol, and corrected for its size", "program": "VASP 6.6.1, with our DFT code for the band gap and the permittivities, and pydefect 0.10.1 for the correction", "known_error": "Seventeen donors' levels were 0.19 eV from measured ones on average, but the six deeper than 0.1 eV were 0.4 off and the worst 1.7."}, "notes": ["Only the nearest neighbours are listed, so longer bonds may be left out.", "The remaining notes are on the crystal's structure and ground state.", "The gap in r²SCAN is typically 20 to 30% too narrow, by our tests."], "structure": {"cell": {"a": 14.867, "b": 5.547, "c": 5.423}, "sites": [["Sr", "8c", 0.1116, 0.0122, 0], ["Al", "4a", 0, 0, 0.4963], ["Al", "4b", 0.25, 0.572, 0.0237], ["O", "4b", 0.25, 0.6739, 0.33], ["O", "8c", 0.0072, 0.7478, 0.2474], ["O", "8c", 0.1414, 0.0489, 0.4858]], "relaxed_in": "r²SCAN", "starting_structure": "a calculated one from the Alexandria database"}, "values": {"host_band_gap_eV": 6.31, "stable_charges": [1, 0, -1], "transition_levels": [{"charges": "+1/0", "above_valence_band_eV": 5.36, "below_conduction_band_eV": 0.95}, {"charges": "0/-1", "above_valence_band_eV": 5.44, "below_conduction_band_eV": 0.87}]}, "ground_state": {"method": "r²SCAN", "program": "our DFT code", "energy_above_hull_meV_per_atom": 52, "magnetic_order": "none"}, "notes_on_the_results": {"notes": ["Charges from +1 to −1 were calculated, in a supercell of 90 atoms whose images lie 11.4 Å apart. There, at one mean-value k-point, away from Γ, VASP relaxed 13 defect structures with PBEsol, and then, with r²SCAN, the best at each charge that the defect held. A relaxation stops, often at its first step in the second functional, once it is predicted to gain under 4 meV more in the first or 8 meV in the second, and that gain is counted. One that runs out of steps may have up to 50 meV left. The size correction (after Kumagai and Oba) uses a static permittivity of 11 to 21 by axis. Of three sites it is on the one that is lowest at a charge of +1, by 0.79 and 2.07 eV in PBEsol. Its other charges were started only there, and on another site its levels may differ.", "VASP then ran DD-RSH-CAM on three of the defect's structures and on the perfect cell, with the atoms held. Those are the states that were stable in r²SCAN or might become so, and the hybrid hasn't tested any other charge. The valence-band top is the perfect cell's highest level, moved by r²SCAN's step from its k-point to the true top, and the gap of 6.3 eV is DD-RSH-CAM's by our DFT code. DD-RSH-CAM's share of exact exchange falls from 100% at short range to 30% at long range, which is the inverse of the crystal's electronic permittivity, and is half way between at 0.3 Å.", "As the Fermi level rises through the gap, the defect's charge goes from +1 to 0, then −1. (+1/0) lies 5.36 eV above the valence-band top and 0.95 eV below the conduction-band bottom. (0/−1) lies 5.44 eV above the valence-band top and 0.87 eV below the conduction-band bottom.", "Counting from the valence-band top, the study from r²SCAN's energies, in HSE06's gap of 4.6 eV, has (+1/0) at 4.00 eV; (0/−1) at 4.17 eV. That puts (+1/0) 0.57 eV and (0/−1) 0.41 eV below HSE06's conduction-band bottom.", "At a charge of +1, it has 1 Al at 2.11 Å and 2 Sr at 2.62 to 2.82 Å, where O had 2 Al at 1.76 to 2.12 Å and 2 Sr at 2.48 to 2.68 Å (of which 1 Al is now 2.87 Å away), and lies 0.5 Å off the site. At a charge of 0, with one unpaired electron and 57% of the atoms' spin on one Al and two O, it has 1 Al at 2.11 Å and 2 Sr at 2.66 to 2.81 Å, where O had 2 Al at 1.76 to 2.12 Å and 2 Sr at 2.48 to 2.68 Å (of which 1 Al is now 2.91 Å away), and lies 0.5 Å off the site. At a charge of −1, it has 1 Al at 2.11 Å and 2 Sr at 2.68 to 2.81 Å, where O had 2 Al at 1.76 to 2.12 Å and 2 Sr at 2.48 to 2.68 Å (of which 1 Al is now 2.92 Å away), and lies 0.6 Å off the site.", "The charge 0 is stable by only 0.04 eV, which is within this method's error, so it may not be stable at all. In the study in r²SCAN, the last electron at a charge of −1 is bound hardly more deeply, if at all, than one that traps itself in the perfect crystal, which gains perhaps 0.60 eV with its self-interaction avoided. So it may belong or pass to the host, and that charge may not be stable. In our tests on nine oxides of Zn, Cd or main-group metals, DD-RSH-CAM's gap was always wider than the measured one, by 0.7 eV on average. So this gap may be too wide, and levels may lie nearer one edge or both than is given."]}, "run_times": {"this_property": ["Our DFT code, r²SCAN DFPT permittivity and Born charges with their ground state (18 atoms, 36 k-points, further k-points of its own for the field's response): 12 s on 16 vCPUs (AMD EPYC).", "Our DFT code, RPA@r²SCAN dielectric matrix at one q-point with its ground state (18 atoms, 4 k-points, 933 empty bands, 150 eV screening cutoff): 17 s on 16 vCPUs (AMD EPYC).", "Our DFT code, DD-RSH-CAM single point (18 atoms, 32 k-points): 46 s on 16 vCPUs (Intel Xeon).", "Our DFT code, r²SCAN single point (18 atoms, 36 k-points): 7 s on 4 vCPUs (AMD EPYC 9R45).", "Our DFT code, HSE06 single point (18 atoms, 32 k-points): 43 s on 16 vCPUs (Intel Xeon).", "Our DFT code, r²SCAN single point with band energies (18 atoms, 128 k-points, bands at 4 k-points): 37 s on 4 vCPUs (Intel Xeon Platinum 8259CL).", "Our DFT code, r²SCAN DFPT Γ-point phonons, permittivity and Born charges with their ground state (18 atoms, 36 k-points, further k-points of its own for the field's response): 77 s on 4 vCPUs (AMD EPYC).", "pydefect, finite-size charge corrections, 14 runs: 2 to 3 s each on 4 vCPUs (AMD EPYC), summing to 30 s.", "Its runs, timed or not, include those on the perfect crystal, and the semilocal search for the defect's structures."]}}